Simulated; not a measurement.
{"formula": "LaBiCu2O2Se2", "space_group": "P4mm", "property": "point defect", "of": {"defect": "Se vacancy", "site": ["Se", "1a", 0, 0, 0.4843]}, "method": {"name": "DD-RSH-CAM supercell at one k-point, with the atoms held where r²SCAN left them after a search in PBEsol, and corrected for its size", "program": "VASP 6.6.1, with our DFT code for the band gap and the permittivities, and pydefect 0.10.1 for the correction", "known_error": "Seven anion vacancies' levels were 0.2 eV from measured ones on average."}, "notes": ["The remaining notes are on the crystal's structure and ground state.", "r²SCAN binds monovalent Cu in oxides too weakly against divalent Cu and the metal, by about 0.1 eV for each Cu atom in our test against measurement. So it makes Cu₂O unstable against CuO and Cu, though the real one is stable.", "The ground state's two gaps alone don't show whether spin–orbit coupling has inverted the bands.", "r²SCAN puts Cu's and Ag's filled d levels too high, so such a compound's gap is typically 0.6 to 1.1 eV too narrow, and can close.", "With spin–orbit coupling a gap in r²SCAN is usually too narrow, unless the bands are inverted, so it needn't be nearer the real one than the gap without."], "caution": "Some of these results are doubtful; see the notes after them.", "structure": {"cell": {"a": 3.994, "c": 8.902}, "sites": [["La", "1a", 0, 0, 0], ["Bi", "1b", 0.5, 0.5, 0.2795], ["Cu", "2c", 0.5, 0, 0.6483], ["O", "2c", 0.5, 0, 0.1498], ["Se", "1a", 0, 0, 0.4843], ["Se", "1b", 0.5, 0.5, 0.8223]], "relaxed_in": "r²SCAN", "starting_structure": "a calculated one from the Open Quantum Materials Database"}, "values": {"host_band_gap_eV": 1.3, "stable_charges": [2, 0], "further_charges_may_be_stable": true, "transition_levels": [{"charges": "+2/0", "above_valence_band_eV": 0.91, "below_conduction_band_eV": 0.39}]}, "ground_state": {"method": "r²SCAN", "program": "our DFT code", "energy_above_hull_meV_per_atom": 8, "magnetic_order": "none"}, "notes_on_the_results": {"notes": ["Those differ slightly, which adds to the error of any difference between the runs, and can by itself fail a check.", "Charges from +2 to 0 were calculated, in a supercell of 64 atoms whose images lie 11.3 Å apart. There, at one mean-value k-point, away from Γ, VASP relaxed seven defect structures with PBEsol, and then, with r²SCAN, the best at each charge that the defect held. A relaxation stops, often at its first step in the second functional, once it is predicted to gain under 4 meV more in the first or 8 meV in the second, and that gain is counted. One that runs out of steps may have up to 50 meV left. The size correction (after Kumagai and Oba) uses a static permittivity of 23 to 63 by axis, from our DFT code's perturbation theory with r²SCAN. That functional gives this crystal a direct gap of only 0.48 eV, so the permittivity is a rough one, from a coarse k-mesh that avoids the points of high symmetry. Of two sites it is on the one that is lowest at a charge of +2, by 0.51 eV in PBEsol. Its other charges were started only there, and on another site its levels may differ.", "VASP then ran DD-RSH-CAM on two of the defect's structures and on the perfect cell, with the atoms held. Those are the states that were stable in r²SCAN or might become so, and the hybrid hasn't tested any other charge. The valence-band top is the perfect cell's highest level, moved by r²SCAN's step from its k-point to the true top, and the gap of 1.3 eV is DD-RSH-CAM's by our DFT code. These values leave out spin–orbit coupling, which narrows the ground state's gap by 0.22 eV. DD-RSH-CAM's share of exact exchange falls from 100% at short range to 10% at long range, which is the inverse of the crystal's electronic permittivity, and is half way between at 0.4 Å. In our tests DD-RSH-CAM gives Cu₂O its measured gap, but makes those of CuCl, CuBr and CuI 0.5 to 0.8 eV too wide.", "As the Fermi level rises through the gap, the defect's charge goes from +2 to 0. (+2/0) lies 0.91 eV above the valence-band top and 0.39 eV below the conduction-band bottom. It takes more than one electron at once (negative U), and there the charge +1 lies 0.39 eV higher by a hydrogen-like estimate. No negative state was found to be stable in the gap.", "Counting from the valence-band top, the study from r²SCAN's energies, in HSE06's gap of 1.0 eV, has (+2/0) at 0.67 eV. That puts (+2/0) 0.34 eV below HSE06's conduction-band bottom.", "At a charge of +2, its 4 nearest Cu (at first 2.47 Å away) move about 0.55 Å outwards. At a charge of 0, its 4 nearest Cu (at first 2.47 Å away) move about 0.35 Å inwards.", "No run was made at a negative charge, since the search stops where PBEsol shows no level of the defect's own for more electrons, so such a state isn't ruled out."]}, "run_times": {"this_property": ["Our DFT code, r²SCAN DFPT permittivity and Born charges with their ground state (8 atoms, 294 k-points, further k-points of its own for the field's response): 29 s on 16 vCPUs (AMD EPYC).", "Our DFT code, RPA@r²SCAN dielectric matrix at one q-point with its ground state (8 atoms, 4 k-points, 1,275 empty bands, 150 eV screening cutoff): 16 s on 16 vCPUs (AMD EPYC).", "Our DFT code, DD-RSH-CAM single point (8 atoms, 147 k-points): 2.1 min on 16 vCPUs (Intel Xeon).", "Our DFT code, DD-RSH-CAM's screened stand-in single point with band energies (8 atoms, 147 k-points, bands at 1 k-point): 59 s on 16 vCPUs (AMD EPYC).", "Our DFT code, r²SCAN single point, 2 runs (8 atoms): 7 s (64 k-points) and 7 s (294 k-points) on 4 vCPUs (AMD EPYC).", "Our DFT code, HSE06 single point with band energies (8 atoms, 147 k-points, bands at 1 k-point): 56 s on 16 vCPUs (AMD EPYC).", "Our DFT code, r²SCAN single point with band energies (8 atoms, 128 k-points, bands at 4 k-points): 9 s on 4 vCPUs (AMD EPYC).", "Our DFT code, r²SCAN DFPT permittivity and Born charges with their ground state (8 atoms, 64 k-points): 4.7 min on 4 vCPUs (AMD EPYC).", "Our DFT code, r²SCAN DFPT Γ-point phonons with their ground state (8 atoms, 64 k-points): 21 min on 4 vCPUs (AMD EPYC).", "pydefect, finite-size charge corrections, 7 runs: 2 to 3 s each on 4 vCPUs, summing to 18 s.", "Its runs, timed or not, include those on the perfect crystal, and the semilocal search for the defect's structures."]}}